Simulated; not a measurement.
{"formula": "ScRhAl", "space_group": "P-62m", "property": "orbital make-up of the electronic states", "method": {"name": "r²SCAN, with Löwdin's projections of the states", "program": "our DFT code", "known_error": "In our tests on 61 crystals, our DFT code and VASP agreed within 0.05 eV on a centre and 1 point on a share nine times in ten, but another choice of orbitals often changes a share by 10 to 60% of itself, and typically moves a centre by 0.1 eV, or by 0.3 for an early metal's d and 0.7 for a metal's p."}, "notes": ["Our DFT code projects the states on free atoms' orbitals, made orthogonal by Löwdin's method, and our own script averages over energy, so counts and shares are approximate.", "A shell's centre is the mean energy of the middle 80% of its filled states, over all its element's atoms, and its marks are the means around their 10% and 90% points. Its count includes its share of the bonds, so a formally empty shell has one too.", "Energies are from the Fermi level, and states are counted down to −12 eV, or −17 for Sc 3d and Al 3p. A shell may have gaps between its marks, so its centre is a mean and needn't be a level. Weight in a distant band can pull a mark far out, and the centre too.", "Densities of states are of both spins, and are converged to about 5%, except beside narrow peaks and in dips. Those at the Fermi level are averaged over about 0.1 eV, so beside a steep edge they take in its tail.", "The rest of the states lies in shells that aren't named, such as most elements' outer s, or in no orbital, as between the atoms. Most metals' empty p shells aren't projected on, so their neighbours' counts and shares take in part of that weight.", "The d shell of Sc is wide enough to take in part of the neighbours' states, so its weight in the filled states and at the Fermi level can be too high."], "structure": {"cell": {"a": 6.845, "c": 3.761}, "sites": [["Sc", "3f", 0.4106, 0, 0], ["Rh", "1a", 0, 0, 0], ["Rh", "2d", "1/3", "2/3", 0.5], ["Al", "3g", 0.7507, 0, 0.5]], "relaxed_in": "r²SCAN", "starting_structure": "a calculated one from the Alexandria database"}, "values": {"filled_shells": {"Sc 3d": {"electrons_per_atom": 1.7, "centre_eV": -2.29, "lower_mark_eV": -4.8, "upper_mark_eV": -0.3}, "Rh 4d": {"electrons_per_atom": 8.5, "centre_eV": -2.85, "lower_mark_eV": -4.2, "upper_mark_eV": -1.6}, "Al 3p": {"electrons_per_atom": 2.2, "centre_eV": -3.09, "lower_mark_eV": -5.9, "upper_mark_eV": -0.4}}, "states_at_the_fermi_level_per_eV_per_atom": 0.6, "mean_states_per_eV_per_atom_in_ranges_from_the_fermi_level": {"−1.5 to 0 eV": 0.5, "−0.3 to 0 eV": 0.64, "0 to 0.3 eV": 0.65, "0 to 1.5 eV": 0.62}, "shares_at_the_fermi_level_percent": {"Sc 3d": 42, "Al 3p": 27, "Rh 4d": 19, "the rest": 12}, "states_at_the_fermi_level_per_eV_per_atom_of_its_element": {"Sc 3d": 0.75, "Rh 4d": 0.34, "Al 3p": 0.5}}, "ground_state": {"method": "r²SCAN", "program": "our DFT code", "energy_above_hull_meV_per_atom": 70, "magnetic_order": "none"}, "notes_on_the_results": {"notes": ["Within 1.5 eV of the Fermi level the density of states, per eV and atom and averaged over about 0.1 eV, is highest (0.79) at +0.50 eV. It stays above half of that from −0.68 to +1.43 eV. Within 1.5 eV of the Fermi level it is lowest (0.28) at the upper end of that range.", "The remaining notes are on the crystal's structure and ground state.", "Another structure of this formula, one from Alexandria in space group Pnma, lies 37 meV per atom below the crystal."]}, "run_times": {"this_property": ["Our DFT code, r²SCAN single point with density of states (9 atoms, 360 k-points, 2,178-point k-mesh for the density of states): 26 s on 16 vCPUs (Intel Xeon)."]}}